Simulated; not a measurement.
{"formula": "ScAu4", "space_group": "I4/m", "property": "Raman spectrum", "method": {"name": "harmonic modes at Γ, from force constants by perturbation theory in r²SCAN", "program": "The DFT code, with our own scripts for the modes and their symmetries", "known_error": "In our tests on 8 metals, half of 23 measured Raman lines were met within 2.1%, but three were 13 to 15% off."}, "notes": ["The lines' areas aren't calculated.", "The k-points can move a metal's low modes far: in our tests a denser mesh raised one by half in one metal, and made a large imaginary one real in another.", "The values leave out spin–orbit coupling."], "caution": "Some of these results are doubtful; see the notes after them.", "values": {"lines_allowed_by_symmetry": 5, "strongest_line_cm-1": null, "strongest_line_percent_of_area": null, "strongest_line_efficiency_1e-9_per_cm_per_sr": null, "total_efficiency_1e-9_per_cm_per_sr": null, "lines": [{"frequency_cm-1": 70, "symmetry": "Bg", "kinetic_energy_and_motion": "Au 100%"}, {"frequency_cm-1": 84, "symmetry": "Ag", "kinetic_energy_and_motion": "Au 100%"}, {"frequency_cm-1": 101, "symmetry": "Eg", "kinetic_energy_and_motion": "Au 100%"}, {"frequency_cm-1": 118, "symmetry": "Ag", "kinetic_energy_and_motion": "Au 100%"}, {"frequency_cm-1": 130, "symmetry": "Bg", "kinetic_energy_and_motion": "Au 100%"}], "optical_modes_by_where_symmetry_allows_them": {"Raman": "2Ag + 2Bg + Eg", "infrared": "Au + 2Eu", "neither Raman nor infrared": "Bu"}}, "structure": {"cell": {"a": 6.611, "c": 4.051}, "sites": [["Sc", "2a", 0, 0, 0], ["Au", "8h", 0.203, 0.3976, 0]], "relaxed_in": "r²SCAN", "starting_structure": "a calculated one from the Materials Project"}, "ground_state": {"method": "r²SCAN", "program": "dft", "energy_above_hull_meV_per_atom": 0, "magnetic_order": "none"}, "notes_on_the_results": {"notes": ["In r²SCAN the crystal has no gap, so any laser would be in resonance.", "A separate calculation of its harmonic spectrum, by frozen waves, found no imaginary mode at its own wavevectors."]}, "run_times": {"this_property": ["r²SCAN DFPT Γ-point phonons with their ground state (5 atoms, 1,215 k-points): 5.4 min on 16 vCPUs (AMD EPYC)."]}}